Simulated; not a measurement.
{"material": "amorphous SiO₂/largely crystalline HfO₂ with an oxide layer of 50% Li and 50% Ta", "family": "dipole layers between amorphous silica and largely crystalline hafnia", "design": {"dopant": "Li", "codopant": "Ta", "share": 50}, "added_cations_1e14_per_cm2": {"Li": 3.63, "Ta": 3.63}, "method": "Learned potentials made this structure. NEP89 quenched the two films, and PET-MAD relaxed them, and then, with every mass set to 25 u, melted the middle of the stack at 5000 K, held it at 3200 K for 4.5 ps, cooled it to 1400 K in 9 ps and then to 100 K, and relaxed it. r²SCAN at 500 eV (PAW, Γ point, dipole correction) then relaxed it for up to 12 steps, towards 0.12 eV/Å. Atoms tagged 0 stayed where the potentials put them, and those tagged 2 moved as one body. The undoped stacks' and crystalline oxides' values were calculated beforehand in the DFT code, with the same PAW files. A threshold shift is the vacuum step of a blank, which is the same stack with a layer of HfO₂, less this stack's.", "check_against_measurements": "This method missed its check: for six elements, differences between mean shifts were 0.32 V off, where 0.25 was allowed and predicting no change gives 0.44. That supports a large change's direction, and not its size. The other quantities are unchecked. No measured shift was compared for Li.", "limits": "There is no silicon channel, gate metal or fixed charge, and the layer was put at the interface by hand. The potentials have no explicit long-range electrostatics. PET-MAD's energies favour large dipoles more than r²SCAN's do, so it probably exaggerates differences between layers. The slab's free faces can set its gap. The melt's height is fixed by an assumed volume for each oxide, which the added thickness mostly repeats.", "note": "This is one small glass. Its step scatters from glass to glass by 0.6 to 1.2 V, depending on the layer, so only the mean of many is a prediction. A state's shares are as the DFT code divides it among the atoms, and another division would give other shares.", "zero_of_the_shifts": "The blank only adds HfO₂ to HfO₂, which should shift nothing, yet its vacuum step lies 0.26 ± 0.05 V from that of the stack with no layer, for an unknown cause. So the zero of these shifts is unsure by about that much, and those from the blank were mostly more negative than the measured ones.", "threshold_shift_of_all_cells_V": {"mean": -0.584, "standard_error": 0.069, "cells": 128, "mean_from_the_stack_with_no_layer": -0.319}, "r2SCAN": {"vacuum_step_hafnia_less_silica_eV": -1.675, "slab_gap_eV": 3.441, "highest_filled_state_shares": {"O": 0.93, "Si": 0.03, "Hf": 0.0, "Li": 0.03, "Ta": 0.0}, "lowest_empty_state_shares": {"O": 0.41, "Si": 0.0, "Hf": 0.41, "Li": 0.01, "Ta": 0.18}, "threshold_shift_V": 0.53, "largest_force_left_eV_per_angstrom": 1.6, "dopants": {"Li": {"effective_coordination_number": 2.47, "oxygen_bond_angstrom": 1.884, "share_of_its_oxygens_on_Si": 0.56, "share_of_its_oxygens_on_Hf": 0.33}, "Ta": {"effective_coordination_number": 5.04, "oxygen_bond_angstrom": 1.948, "share_of_its_oxygens_on_Si": 0.35, "share_of_its_oxygens_on_Hf": 0.6}}, "Si_O_Si_bridges": 41, "oxygens_on_one_Si": 14, "O_O_bonds": 0}, "structure_from_the_learned_potentials": {"cell_angstrom": [10.5, 10.5, 29.0], "elements": "O O O O O O O O O Si O O Si Si O Si Si Si O O O O O O O Si O O O O O Si O O O O O O O O O O Si Si Si O Si O O O Si O O O Si Si O O Si Si Si O Si O Si Si O O Si O Si Si O Hf O O Hf Hf Hf O O Hf Hf O O O O Hf O O O O Hf Hf Hf Hf Hf O O O O Hf Hf O O O Hf O Hf O O O Hf Hf O O Hf O O Hf O Hf O O O Hf Hf O O O O O O Hf O O O O O O O O O O Li O O O Ta Ta O O Li O O Ta O Ta O Li O Li O O", "tags": "01101110110101000101001000100111001000011100110111111101000100000100111121112212122111121122111111222112222212221121222222121221111122122212111111111111111111111111", "positions_angstrom": [[2.528, 2.356, 8.01], [1.206, 7.005, 13.36], [6.93, 9.166, 15.981], [9.384, 2.866, 5.737], [0.734, 2.128, 12.94], [10.035, 0.399, 11.068], [7.681, 5.872, 14.693], [5.701, 1.542, 8.395], [9.243, 6.277, 12.397], [1.792, 7.951, 10.137], [9.777, 0.232, 6.007], [2.977, 8.382, 11.169], [1.121, 2.605, 8.784], [7.054, 10.337, 14.841], [4.651, 5.591, 5.467], [5.046, 5.304, 8.622], [5.757, 1.38, 6.782], [9.998, 9.647, 10.015], [10.267, 6.33, 7.823], [3.026, 9.103, 16.075], [6.161, 8.542, 8.125], [0.676, 4.146, 8.627], [4.522, 9.703, 12.705], [8.3, 8.687, 6.455], [2.06, 7.514, 8.608], [2.782, 2.344, 6.391], [2.243, 0.392, 11.697], [6.246, 7.569, 5.682], [6.214, 5.723, 7.59], [0.826, 6.824, 10.752], [1.052, 9.348, 9.877], [9.634, 0.983, 16.119], [2.756, 3.814, 5.703], [6.211, 10.37, 6.308], [7.634, 2.968, 10.048], [10.495, 1.789, 7.943], [9.468, 9.701, 8.461], [2.093, 6.323, 6.298], [4.251, 1.66, 6.169], [5.997, 7.509, 12.164], [1.186, 2.268, 10.329], [6.589, 5.034, 11.553], [6.706, 8.83, 6.628], [8.045, 3.649, 6.324], [2.967, 9.607, 12.323], [5.753, 2.398, 11.298], [3.29, 5.213, 6.286], [7.022, 9.567, 13.403], [9.186, 8.301, 10.589], [5.017, 6.416, 9.848], [3.728, 5.158, 13.632], [5.332, 3.902, 9.318], [6.298, 9.627, 10.709], [8.024, 3.426, 12.809], [1.117, 7.121, 7.337], [7.031, 3.457, 11.524], [1.428, 1.684, 5.743], [7.371, 4.934, 5.495], [9.78, 4.975, 8.589], [0.882, 1.293, 11.58], [6.162, 5.963, 5.984], [6.855, 2.518, 6.347], [9.676, 9.382, 6.891], [8.59, 4.231, 7.764], [10.389, 1.69, 6.311], [5.449, 6.182, 11.43], [3.717, 4.89, 7.816], [0.492, 8.458, 6.645], [5.998, 9.175, 12.181], [9.18, 5.563, 9.983], [6.068, 2.52, 9.636], [9.729, 6.765, 10.938], [3.438, 8.986, 23.533], [2.921, 4.159, 18.18], [10.378, 5.447, 19.895], [3.492, 5.374, 19.904], [1.689, 2.586, 23.102], [1.69, 7.834, 23.1], [1.526, 6.943, 19.5], [6.941, 6.545, 23.469], [3.523, 2.658, 19.637], [3.438, 5.17, 22.002], [5.189, 7.834, 23.101], [1.279, 3.131, 18.576], [6.967, 5.225, 19.645], [0.411, 1.806, 15.52], [6.908, 2.445, 19.089], [10.443, 10.421, 22.002], [6.868, 0.023, 19.831], [8.712, 7.001, 17.511], [10.437, 3.736, 23.526], [5.188, 9.301, 21.713], [1.79, 1.46, 19.381], [5.094, 1.439, 19.37], [10.144, 8.46, 17.482], [5.1, 2.632, 15.437], [6.423, 4.005, 17.925], [1.548, 8.621, 18.261], [10.44, 6.547, 23.469], [3.44, 1.296, 23.475], [1.69, 4.05, 21.711], [3.435, 9.3, 18.099], [2.025, 0.287, 15.627], [8.691, 9.305, 21.709], [1.691, 1.323, 21.521], [8.692, 6.576, 21.515], [8.689, 2.584, 23.095], [10.44, 8.988, 23.526], [8.615, 1.02, 19.244], [6.936, 3.734, 23.522], [5.186, 1.322, 21.515], [6.94, 1.295, 23.466], [8.697, 6.491, 19.437], [6.685, 9.188, 18.054], [5.189, 6.573, 21.517], [5.188, 0.061, 17.877], [5.187, 2.584, 23.096], [8.688, 4.053, 21.708], [8.695, 1.325, 21.513], [10.439, 5.17, 22.0], [1.692, 6.572, 21.517], [6.939, 10.418, 22.0], [10.48, 0.528, 19.823], [3.439, 3.737, 23.528], [6.799, 3.518, 16.107], [6.938, 5.17, 22.0], [3.439, 10.419, 22.006], [6.788, 7.725, 19.508], [10.287, 4.411, 14.689], [3.453, 0.08, 19.853], [9.143, 1.746, 17.448], [2.159, 9.427, 13.766], [1.692, 9.298, 21.709], [8.69, 7.837, 23.097], [3.504, 7.85, 19.668], [3.439, 6.545, 23.472], [10.44, 1.295, 23.472], [5.187, 4.051, 21.706], [2.384, 0.657, 17.558], [6.94, 8.986, 23.526], [4.702, 2.875, 17.469], [8.462, 0.644, 15.068], [4.96, 5.402, 17.915], [5.03, 7.957, 17.781], [6.785, 7.412, 15.177], [10.148, 7.927, 19.487], [3.006, 1.856, 14.87], [8.63, 9.798, 18.11], [5.048, 6.709, 19.343], [2.031, 7.617, 14.756], [4.822, 4.118, 14.187], [3.514, 6.382, 14.707], [5.091, 8.664, 9.512], [0.053, 10.09, 16.239], [0.625, 7.362, 15.998], [8.799, 4.977, 13.674], [5.878, 0.936, 14.906], [1.441, 3.238, 14.549], [1.836, 5.84, 17.94], [7.395, 8.927, 9.42], [4.118, 5.722, 12.181], [0.685, 5.42, 16.486], [2.356, 4.34, 13.345], [2.185, 4.01, 16.095]]}, "structure_after_r2SCAN": {"cell_angstrom": [10.5, 10.5, 29.0], "elements": "O O O O O O O O O Si O O Si Si O Si Si Si O O O O O O O Si O O O O O Si O O O O O O O O O O Si Si Si O Si O O O Si O O O Si Si O O Si Si Si O Si O Si Si O O Si O Si Si O Hf O O Hf Hf Hf O O Hf Hf O O O O Hf O O O O Hf Hf Hf Hf Hf O O O O Hf Hf O O O Hf O Hf O O O Hf Hf O O Hf O O Hf O Hf O O O Hf Hf O O O O O O Hf O O O O O O O O O O Li O O O Ta Ta O O Li O O Ta O Ta O Li O Li O O", "tags": "01101110110101000101001000100111001000011100110111111101000100000100111121112212122111121122111111222112222212221121222222121221111122122212111111111111111111111111", "positions_angstrom": [[2.528, 2.356, 8.01], [0.552, 5.932, 13.486], [6.677, 8.442, 15.939], [9.384, 2.866, 5.737], [0.437, 1.747, 12.936], [9.884, 0.311, 10.996], [8.048, 5.443, 14.684], [5.701, 1.542, 8.395], [8.875, 6.375, 12.323], [1.665, 7.819, 10.138], [9.777, 0.232, 6.007], [2.856, 8.121, 11.179], [1.121, 2.605, 8.784], [6.795, 9.704, 14.936], [4.651, 5.591, 5.467], [5.046, 5.304, 8.622], [5.757, 1.38, 6.782], [9.901, 9.555, 9.989], [10.267, 6.33, 7.823], [2.652, 8.189, 15.966], [6.161, 8.542, 8.125], [0.676, 4.146, 8.627], [4.235, 9.345, 12.918], [8.3, 8.687, 6.455], [2.06, 7.514, 8.608], [2.782, 2.344, 6.391], [2.042, 0.085, 11.856], [6.246, 7.569, 5.682], [6.214, 5.723, 7.59], [0.656, 6.758, 10.788], [0.958, 9.236, 9.932], [9.418, 0.274, 16.151], [2.756, 3.814, 5.703], [6.211, 10.37, 6.308], [7.712, 2.934, 9.952], [10.495, 1.789, 7.943], [9.468, 9.701, 8.461], [2.093, 6.323, 6.298], [4.251, 1.66, 6.169], [5.563, 7.072, 12.447], [1.192, 2.092, 10.315], [6.555, 4.895, 11.545], [6.706, 8.83, 6.628], [8.045, 3.649, 6.324], [2.721, 9.237, 12.405], [5.898, 2.32, 11.251], [3.29, 5.213, 6.286], [6.782, 9.053, 13.446], [9.022, 8.244, 10.485], [4.918, 6.321, 9.916], [3.559, 4.417, 13.489], [5.389, 3.889, 9.272], [5.931, 9.106, 10.852], [8.327, 3.425, 12.604], [1.117, 7.121, 7.337], [7.187, 3.393, 11.464], [1.428, 1.684, 5.743], [7.371, 4.934, 5.495], [9.78, 4.975, 8.589], [0.765, 1.076, 11.524], [6.162, 5.963, 5.984], [6.855, 2.518, 6.347], [9.676, 9.382, 6.891], [8.59, 4.231, 7.764], [10.389, 1.69, 6.311], [5.254, 5.824, 11.474], [3.717, 4.89, 7.816], [0.492, 8.458, 6.645], [5.644, 8.729, 12.334], [9.092, 5.507, 9.942], [6.133, 2.52, 9.606], [9.533, 6.727, 10.921], [3.129, 7.914, 23.472], [2.68, 3.136, 18.174], [10.056, 4.448, 19.814], [3.169, 4.362, 19.871], [1.38, 1.513, 23.042], [1.38, 6.762, 23.039], [1.218, 5.943, 19.446], [6.632, 5.473, 23.408], [3.225, 1.616, 19.628], [3.129, 4.098, 21.941], [4.88, 6.761, 23.04], [1.021, 2.104, 18.463], [6.756, 4.185, 19.621], [0.197, 1.086, 15.523], [6.613, 1.406, 19.115], [10.133, 9.348, 21.941], [6.585, -1.03, 19.788], [8.285, 6.321, 17.522], [10.128, 2.664, 23.465], [4.878, 8.228, 21.652], [1.498, 0.452, 19.337], [4.799, 0.386, 19.312], [9.843, 7.653, 17.497], [4.732, 1.959, 15.426], [6.171, 2.988, 17.966], [1.259, 7.68, 18.248], [10.131, 5.474, 23.408], [3.131, 0.224, 23.414], [1.38, 2.977, 21.65], [3.166, 8.287, 18.014], [1.736, -0.521, 15.637], [8.382, 8.232, 21.648], [1.382, 0.251, 21.46], [8.383, 5.503, 21.454], [8.38, 1.511, 23.035], [10.131, 7.916, 23.466], [8.307, 0.069, 19.241], [6.627, 2.662, 23.461], [4.876, 0.249, 21.454], [6.631, 0.222, 23.405], [8.398, 5.534, 19.386], [6.458, 8.133, 17.993], [4.88, 5.5, 21.456], [4.923, -1.006, 17.85], [4.878, 1.512, 23.035], [8.379, 2.981, 21.647], [8.385, 0.252, 21.452], [10.129, 4.097, 21.94], [1.382, 5.499, 21.456], [6.63, 9.346, 21.939], [10.19, -0.502, 19.765], [3.13, 2.665, 23.468], [6.453, 2.768, 16.099], [6.629, 4.098, 21.94], [3.13, 9.347, 21.945], [6.46, 6.695, 19.513], [10.411, 3.857, 14.789], [3.145, -0.97, 19.791], [8.914, 0.942, 17.525], [1.755, 8.63, 13.627], [1.383, 8.226, 21.648], [8.381, 6.764, 23.036], [3.199, 6.842, 19.609], [3.13, 5.472, 23.412], [10.13, 0.223, 23.412], [4.877, 2.979, 21.645], [2.204, -0.276, 17.52], [6.63, 7.914, 23.465], [4.473, 1.858, 17.499], [8.214, -0.014, 15.124], [4.688, 4.378, 17.939], [4.746, 6.935, 17.716], [6.9, 6.909, 14.614], [9.852, 6.95, 19.454], [2.738, 0.944, 14.736], [8.335, 8.95, 18.044], [4.729, 5.717, 19.311], [1.657, 6.843, 14.636], [4.681, 3.461, 14.1], [3.14, 5.676, 14.493], [4.942, 8.443, 9.426], [-0.216, 9.339, 16.273], [0.384, 6.57, 15.986], [9.239, 4.827, 13.573], [5.587, 0.259, 15.063], [1.316, 2.473, 14.536], [1.568, 4.843, 17.905], [7.194, 8.734, 9.602], [3.977, 5.071, 12.061], [0.551, 4.604, 16.434], [2.228, 3.544, 13.257], [2.375, 3.09, 16.042]]}, "run_times": ["melt and quench of 2 cells with the learned potential PET-MAD, 64 runs (164 atoms): 1,994 to 6,087 s each on 4 vCPUs (AMD EPYC, Intel Xeon).", "r²SCAN relaxation, 128 runs (164 atoms): 133 to 857 s each on 16 vCPUs (AMD EPYC, Intel Xeon).", "HSE06 single point, 4 runs (164 atoms): 592 to 781 s each on 16 vCPUs (AMD EPYC, Intel Xeon)."]}